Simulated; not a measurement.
{"formula": "Mn2FeGe", "space_group": "P4/mmm", "property": "orbital make-up of the electronic states", "method": {"name": "r²SCAN, with Löwdin's projections of the states", "program": "our DFT code", "known_error": "In our tests on 61 crystals, our DFT code and VASP agreed within 0.05 eV on a centre and 1 point on a share nine times in ten, but another choice of orbitals often changes a share by 10 to 60% of itself, and typically moves a centre by 0.1 eV, or by 0.3 for an early metal's d and 0.7 for a metal's p."}, "notes": ["Our DFT code projects the states on free atoms' orbitals, made orthogonal by Löwdin's method, and our own script averages over energy, so counts and shares are approximate.", "A shell's centre is the mean energy of the middle 80% of its filled states, over all its element's atoms, and its marks are the means around their 10% and 90% points. Its count includes its share of the bonds, so a formally empty shell has one too.", "Energies are from the Fermi level, and states are counted down to −12 eV, or −17 for Ge 4s and Ge 4p. A shell may have gaps between its marks, so its centre is a mean and needn't be a level. Weight in a distant band can pull a mark far out, and the centre too.", "Densities of states are of both spins, and are converged to about 5%, except beside narrow peaks and in dips. Those at the Fermi level are averaged over about 0.1 eV, so beside a steep edge they take in its tail.", "The rest of the states lies in shells that aren't named, such as most elements' outer s, or in no orbital, as between the atoms. Most metals' empty p shells aren't projected on, so their neighbours' counts and shares take in part of that weight.", "The remaining notes are on the crystal's structure and ground state.", "r²SCAN puts the magnetic metals Cr, Fe and Co too low in energy beside many of their compounds, so one that has been made can seem unstable, most of all where that element is among its competing phases.", "r²SCAN can give a metal moments that are too large, or that the real one lacks, and can choose the wrong order.", "r²SCAN's large moments on Mn made several metals' volumes over 5% too large in our tests."], "caution": "The crystal's structure or ground state is in some doubt; see the notes after the results.", "values": {"filled_shells": {"Mn 3d": {"electrons_per_atom": 5.7, "centre_eV": -2.8, "lower_mark_eV": -4.7, "upper_mark_eV": -1.0}, "Fe 3d": {"electrons_per_atom": 6.8, "centre_eV": -2.44, "lower_mark_eV": -4.4, "upper_mark_eV": -0.7}, "Ge 4s": {"electrons_per_atom": 1.5, "centre_eV": -9.73, "lower_mark_eV": -11.2, "upper_mark_eV": -4.1}, "Ge 4p": {"electrons_per_atom": 3.4, "centre_eV": -4.19, "lower_mark_eV": -6.4, "upper_mark_eV": -1.2}}, "states_at_the_fermi_level_per_eV_per_atom": 0.59, "mean_states_per_eV_per_atom_in_ranges_from_the_fermi_level": {"−1.5 to 0 eV": 0.8, "−0.3 to 0 eV": 0.51, "0 to 0.3 eV": 0.52, "0 to 1.5 eV": 0.67}, "shares_at_the_fermi_level_percent": {"Mn 3d": 46, "Fe 3d": 31, "Ge 4p": 13, "Ge 4s": 1, "the rest": 9}, "states_at_the_fermi_level_per_eV_per_atom_of_its_element": {"Mn 3d": 0.54, "Fe 3d": 0.73, "Ge 4s": 0.033, "Ge 4p": 0.3}}, "structure": {"cell": {"a": 3.826, "c": 3.589}, "sites": [["Mn", "2e", 0, 0.5, 0.5], ["Fe", "1a", 0, 0, 0], ["Ge", "1c", 0.5, 0.5, 0]], "relaxed_in": "r²SCAN", "starting_structure": "a calculated one from the Alexandria database"}, "ground_state": {"method": "r²SCAN", "program": "our DFT code", "energy_above_hull_meV_per_atom": 28, "magnetic_order": "antiferromagnetic"}, "notes_on_the_results": {"notes": ["Within 1.5 eV of the Fermi level the density of states, per eV and atom and averaged over about 0.1 eV, is highest (1.17) at −1.30 eV. Within 1.5 eV of the Fermi level it is lowest (0.43) at +0.30 eV.", "The remaining notes are on the crystal's structure and ground state.", "In its magnetic order, a distortion strains the crystal by up to 1.4% and shifts atoms by up to 0.06 Å, which is averaged out in the structure that is given."]}, "run_times": {"this_property": ["Our DFT code, r²SCAN single point with density of states (8 atoms, 500 k-points, 2,754-point k-mesh for the density of states, spin-polarised): 47 s on 16 vCPUs (AMD EPYC)."]}}